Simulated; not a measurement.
{"subject": "Diffusion of Sc along the coincidence interface of Cu(111) with Ti-terminated TiN(111)", "series": ["Solutes and the host's own atoms diffusing along the coincidence interface of Cu(111) with Ti-terminated TiN(111), in which the moving element changes", "Diffusion of Sc along interfaces of Cu (fcc), in which the liner or cap changes"], "method": "Plane-wave PAW r²SCAN, at a cutoff of 510 eV, with no spin–orbit coupling, zero-point energy, tunnelling or entropy. The periodic cell has 147 sites and one defect, 8.8 Å from its images. Its size is fixed, as are the atoms at its second interface, 14.7 Å away through the Cu and 9.6 Å on the other side. The perfect crystal's cell has 108 sites, and meshes that are about as dense. A learned potential proposed the defect's forms and the hops between them, some of several atoms at once, from 4.5 Å into the Cu, where heights are negative, to 1.0 Å beyond the interface. The guest wasn't tried on the sites of the TiN or inside that, where it may lie lower. An optimiser of ours then relaxed on r²SCAN's forces the forms that might be lowest, and the forms and saddles of the lowest routes, aiming at 0.03 eV/Å, on 6 k-points and with a Gaussian smearing of 0.25 eV. Those runs had no spin. Hops in which atoms pass from site to site in a ring round the cell were left out. Each relaxed hop was traced from end to end, in steps that move no atom by more than about 1 Å, so a short one may have no points but its ends and its top. No frequencies were calculated. Each energy is a single point on 35 k-points, with a search for lower electronic states, extrapolated from a smearing of 0.15 eV. There the program solves a few k-points and interpolates to the rest, and the search's trials take a coarser mesh. The other methods are such single points on r²SCAN's deciding structures, on 35 k-points, scaled to their own volume of Cu: PBEsol (480 eV, lengths × 0.9964) and RPBE (480 eV, lengths × 1.0269). Lengths, charges and moments are r²SCAN's. A route is a chain of hops that carries Sc on without end, at least partly along the named direction, and its migration barrier is its highest point over that defect's lowest form. A guest and its vacancy or extra atom travel together, within about half the cell's width, so routes on which they part are left out. Each activation energy counts from the lowest state in its own cell, so where the interface binds the mover it can have a higher one than the crystal and still carry more. An activation energy adds the cost of forming that defect from the lowest state of Sc in the same cell, with the host's atoms taken from or given to the perfect crystal.", "known_errors": "In random cases without a gap, a second search, twice as hard and on another potential, changed the easiest direction's value by 0.03 eV on average (2% of the mean value), and by over 0.1 eV in 4 of 32, and the other direction's by 0.02 eV on average (1% of the mean value), and by over 0.1 eV in 3 of 32. In tests, mostly of metals' grain boundaries, a new search in a cell of about twice the area changed the easiest direction's value by 0.15 eV on average (8% of the mean value), and by over 0.1 eV in 7 of 12, and the other direction's by 0.13 eV on average (6% of the mean value), and by over 0.1 eV in 3 of 11. One ordered boundary or interface at 0 K isn't a real one, which is more disordered and has many routes.", "lab_check": "This sort missed its lab check, of activation energies along wires' interfaces. Differences between liners or caps were off by 0.39 eV, or 128% of their measured size. Real liners and caps are often amorphous, and ours are crystals.", "clean_interface": {"method": "r²SCAN", "surface_cells_of_wire_and_partner": [4, 3], "angle_between_their_shortest_lattice_vectors_deg": 30.0, "wire_strain_percent": 0, "partner_principal_strains_percent": [-2.4, -2.4], "wire_thickness_A": 14.7, "partner_thickness_A": 9.6, "wire_atoms_in_a_full_layer": 12, "wire_atoms_added_at_the_interface": 0, "wires_outer_layers": [{"atoms": 12, "spacing_from_the_partners_first_layer_A": 2.27}], "pairs_across_the_interface": {"Cu-N": {"shortest_A": 3.52}, "Cu-Ti": {"shortest_A": 2.5, "within_3.5_A": {"pairs_per_nm2": 54.2, "mean_A": 2.87}}}, "work_of_separation_J_m2": 3.65, "work_of_parting_one_layer_within_the_wire_J_m2": 3.0, "found_by": "learned potentials' searches over translations and the number of the wire's atoms, with the lowest forms relaxed in r²SCAN. The orientation and termination were chosen, and the interface was kept sharp."}, "doubts": ["Some of these results are doubtful; see the notes after them."], "in_the_perfect_crystal": [{"defect": "Sc on a site", "searched": {"PET-MAD": {"starts": 5, "forms": 1}, "r²SCAN": {"forms": 1}}, "forms": [{"form": "A", "Sc": {"neighbours_A": {"Cu": [2.61, 2.61, 2.61, 2.61, 2.62, 2.62, 2.62, 2.62, 2.62, 2.62, 2.62, 2.62]}, "next_atom_beyond_those_A": 3.56, "Voronoi_volume_A3": 12.7, "from_the_nearest_Cu_site_A": 0.0, "Bader_charge_e": 1.51}, "over_the_lowest_form_eV": {"r²SCAN": 0.0}}], "lowest_form_over_the_lowest_state_of_Sc_here_eV": {"r²SCAN": 0.0, "PBEsol": 0.0, "RPBE": 0.0}}, {"defect": "Sc in place of Cu, with one Cu vacancy", "searched": {"PET-MAD": {"starts": 20, "forms": 6, "paths": 9}, "r²SCAN": {"forms": 2, "paths": 2}}, "forms": [{"form": "A", "Sc": {"neighbours_A": {"Cu": [2.54, 2.55, 2.55, 2.55, 2.62, 2.62, 2.74, 2.74, 2.74, 2.74, 2.85]}, "next_atom_beyond_those_A": 3.24, "Voronoi_volume_A3": 14.4, "from_the_nearest_Cu_site_A": 0.36, "Bader_charge_e": 1.55}, "emptiest_Cu_site_before_it_was_emptied": {"neighbours_A": {"Cu": [2.53, 2.53, 2.53, 2.53, 2.53, 2.53, 2.53, 2.53, 2.53, 2.53, 2.53, 2.53]}, "next_atom_beyond_those_A": 3.58, "Voronoi_volume_A3": 11.4}, "nearest_atom_to_that_site_now_A": 2.17, "Sc_to_that_A": 2.17, "over_the_lowest_form_eV": {"r²SCAN": 0.0}}, {"form": "B", "Sc": {"neighbours_A": {"Cu": [2.6, 2.61, 2.61, 2.61, 2.61, 2.62, 2.62, 2.62, 2.62, 2.62, 2.63, 2.63]}, "next_atom_beyond_those_A": 3.54, "Voronoi_volume_A3": 12.7, "from_the_nearest_Cu_site_A": 0.02, "Bader_charge_e": 1.51}, "emptiest_Cu_site_before_it_was_emptied": {"neighbours_A": {"Cu": [2.53, 2.53, 2.53, 2.53, 2.53, 2.53, 2.53, 2.53, 2.53, 2.53, 2.53, 2.53]}, "next_atom_beyond_those_A": 3.58, "Voronoi_volume_A3": 11.4}, "nearest_atom_to_that_site_now_A": 2.43, "Sc_to_that_A": 4.36, "over_the_lowest_form_eV": {"r²SCAN": 0.23}}], "lowest_form_over_the_lowest_state_of_Sc_here_eV": {"r²SCAN": 0.9, "PBEsol": 1.0, "RPBE": 0.81}, "main_hops": [{"hop": 1, "between_forms": ["A", "A"], "atoms_that_move_A": [["Sc", 1.8]], "Sc_at_the_top": {"neighbours_A": {"Cu": [2.46, 2.46, 2.46, 2.47, 2.79, 2.8, 2.8, 2.8]}, "next_atom_beyond_those_A": 3.28, "Voronoi_volume_A3": 15.5, "Bader_charge_e": 1.57}, "top_over_its_two_ends_eV": {"r²SCAN": [0.23, 0.23]}, "top_over_the_lowest_form_eV": {"r²SCAN": 0.23}}, {"hop": 2, "between_forms": ["A", "B"], "atoms_that_move_A": [["Cu", 2.41]], "Cu_at_the_top": {"neighbours_A": {"Cu": [2.33, 2.34, 2.34, 2.35]}, "next_atom_beyond_those_A": 2.7, "Voronoi_volume_A3": 14.4, "Bader_charge_e": 0.0}, "top_over_its_two_ends_eV": {"r²SCAN": [0.72, 0.5]}, "top_over_the_lowest_form_eV": {"r²SCAN": 0.72}}], "lowest_route_in_any_direction": {"hops_in_a_repeat": 7, "repeat_A": 2.53, "highest_hop": 2, "migration_barrier_eV": {"r²SCAN": 0.72, "PBEsol": 0.74, "RPBE": 0.61}}}, {"defect": "Sc as an interstitial, or on a site beside an interstitial Cu atom", "not_calculated": "The learned potential put this defect's forms, and any routes that it found, over 1 eV above another's."}], "at_the_interface": [{"defect": "Sc on a site", "searched": {"PET-MAD": {"starts": 20, "forms": 4}, "r²SCAN": {"forms": 3}}, "forms": [{"form": "A", "Sc": {"height_A": -3.19, "neighbours_A": {"Cu": [2.58, 2.58, 2.58, 2.63, 2.63, 2.63, 2.63, 2.63, 2.63, 2.64, 2.64, 2.64]}, "next_atom_beyond_those_A": 3.57, "Voronoi_volume_A3": 12.7, "from_the_nearest_Cu_site_A": 0.04, "Bader_charge_e": 1.51}, "over_the_lowest_form_eV": {"r²SCAN": 0.0}}], "lowest_form_over_the_lowest_state_of_Sc_here_eV": {"r²SCAN": 0.0, "PBEsol": 0.0, "RPBE": 0.0}}, {"defect": "Sc in place of Cu, with one Cu vacancy", "searched": {"PET-MAD": {"starts": 96, "forms": 64, "paths": 349}, "r²SCAN": {"forms": 26, "paths": 25, "further_tops_looked_at": 19}}, "forms": [{"form": "A", "Sc": {"height_A": -2.65, "neighbours_A": {"Cu": [2.52, 2.53, 2.53, 2.56, 2.66, 2.66, 2.78, 2.82, 2.92, 2.94, 2.95, 3.03, 3.03]}, "next_atom_beyond_those_A": 3.71, "Voronoi_volume_A3": 14.8, "from_the_nearest_Cu_site_A": 0.58, "Bader_charge_e": 1.56}, "emptiest_Cu_site_before_it_was_emptied": {"height_A": -1.16, "neighbours_A": {"Cu": [2.4, 2.49, 2.53, 2.53, 2.54, 2.54, 2.54, 2.59, 2.66], "Ti": [2.5]}, "next_atom_beyond_those_A": 3.12, "Voronoi_volume_A3": 12.5}, "nearest_atom_to_that_site_now_A": 1.9, "Sc_to_that_A": 2.18, "over_the_lowest_form_eV": {"r²SCAN": 0.0}}, {"form": "B", "Sc": {"height_A": -2.67, "neighbours_A": {"Cu": [2.53, 2.55, 2.57, 2.58, 2.64, 2.64, 2.75, 2.77, 2.87, 2.92, 3.03, 3.06, 3.09]}, "next_atom_beyond_those_A": 3.39, "Voronoi_volume_A3": 14.9, "from_the_nearest_Cu_site_A": 0.75, "Bader_charge_e": 1.57}, "emptiest_Cu_site_before_it_was_emptied": {"height_A": -1.16, "neighbours_A": {"Cu": [2.4, 2.49, 2.53, 2.53, 2.54, 2.54, 2.54, 2.59, 2.66], "Ti": [2.5]}, "next_atom_beyond_those_A": 3.12, "Voronoi_volume_A3": 12.5}, "nearest_atom_to_that_site_now_A": 1.77, "Sc_to_that_A": 1.77, "over_the_lowest_form_eV": {"r²SCAN": 0.02}}, {"form": "C", "Sc": {"height_A": -1.26, "neighbours_A": {"Cu": [2.56, 2.56, 2.57, 2.61, 2.62, 2.63, 2.65, 2.72, 2.76], "Ti": [2.57]}, "next_atom_beyond_those_A": 3.45, "Voronoi_volume_A3": 13.9, "from_the_nearest_Cu_site_A": 0.49, "Bader_charge_e": 1.38}, "emptiest_Cu_site_before_it_was_emptied": {"height_A": -1.16, "neighbours_A": {"Cu": [2.4, 2.49, 2.53, 2.53, 2.54, 2.54, 2.54, 2.59, 2.66], "Ti": [2.5]}, "next_atom_beyond_those_A": 3.12, "Voronoi_volume_A3": 12.5}, "nearest_atom_to_that_site_now_A": 1.89, "Sc_to_that_A": 4.82, "over_the_lowest_form_eV": {"r²SCAN": 0.43}}, {"form": "D", "Sc": {"height_A": -1.28, "neighbours_A": {"Cu": [2.49, 2.54, 2.59, 2.6, 2.68, 2.78, 2.81, 2.82], "Ti": [2.7]}, "next_atom_beyond_those_A": 3.13, "Voronoi_volume_A3": 15.6, "from_the_nearest_Cu_site_A": 0.17, "Bader_charge_e": 1.41}, "emptiest_Cu_site_before_it_was_emptied": {"height_A": -1.16, "neighbours_A": {"Cu": [2.4, 2.49, 2.53, 2.53, 2.54, 2.54, 2.54, 2.59, 2.66], "Ti": [2.5]}, "next_atom_beyond_those_A": 3.12, "Voronoi_volume_A3": 12.5}, "nearest_atom_to_that_site_now_A": 2.02, "Sc_to_that_A": 2.44, "over_the_lowest_form_eV": {"r²SCAN": 0.52}}], "main_hops": [{"hop": 1, "between_forms": ["C", "one that isn't listed"], "atoms_that_move_A": [["Cu", 2.27], ["Sc", 2.14], ["Cu", 2.13]], "Sc_at_the_top": {"height_A": -1.25, "neighbours_A": {"Cu": [2.5, 2.58, 2.59, 2.65, 2.67, 2.68, 2.8, 2.9, 3.05], "Ti": [2.65, 3.16]}, "next_atom_beyond_those_A": 3.21, "Voronoi_volume_A3": 14.9, "Bader_charge_e": 1.4}, "top_over_the_lowest_form_eV": {"r²SCAN": 0.8}}, {"hop": 2, "between_forms": ["C", "D"], "atoms_that_move_A": [["Cu", 1.85], ["Cu", 1.8]], "Cu_at_the_top": {"height_A": -1.03, "neighbours_A": {"Cu": [2.31, 2.35, 2.43, 2.48, 2.57, 2.72, 2.73], "Ti": [2.63, 2.75, 2.9]}, "next_atom_beyond_those_A": 3.19, "Voronoi_volume_A3": 13.4, "Bader_charge_e": -0.37}, "top_over_its_two_ends_eV": {"r²SCAN": [0.37, 0.28]}, "top_over_the_lowest_form_eV": {"r²SCAN": 0.8}}, {"hop": 3, "between_forms": ["one that isn't listed", "D"], "atoms_that_move_A": [["Cu", 2.33], ["Cu", 0.85]], "Cu_at_the_top": {"height_A": -1.01, "neighbours_A": {"Cu": [2.32, 2.33, 2.39, 2.84], "Ti": [2.62, 2.7, 2.89], "Sc": [2.9]}, "next_atom_beyond_those_A": 3.07, "Voronoi_volume_A3": 14.8, "Bader_charge_e": -0.53}, "top_over_the_lowest_form_eV": {"r²SCAN": 0.82}}, {"hop": 4, "between_forms": ["C", "D"], "atoms_that_move_A": [["Cu", 2.33], ["Sc", 2.21]], "Sc_at_the_top": {"height_A": -1.26, "neighbours_A": {"Cu": [2.49, 2.54, 2.56, 2.56, 2.71, 2.8, 2.83, 2.9, 3.04], "Ti": [2.61]}, "next_atom_beyond_those_A": 3.33, "Voronoi_volume_A3": 15.1, "Bader_charge_e": 1.4}, "top_over_its_two_ends_eV": {"r²SCAN": [0.41, 0.32]}, "top_over_the_lowest_form_eV": {"r²SCAN": 0.84}}], "lowest_route_along_[-101]": {"hops_in_a_repeat": 12, "repeat_A": {"[-101]": 2.53, "[1-21]": 4.38}, "highest_hop": 4, "migration_barrier_eV": {"r²SCAN": 0.84, "PBEsol": 0.89, "RPBE": 0.71}}, "lowest_route_along_[1-21]": {"hops_in_a_repeat": 12, "repeat_A": {"[-101]": 2.53, "[1-21]": 4.38}, "highest_hop": 4, "migration_barrier_eV": {"r²SCAN": 0.84, "PBEsol": 0.89, "RPBE": 0.71}}}, {"defect": "Sc as an interstitial, or on a site beside an interstitial Cu atom", "no_result": "No form of it was relaxed at the interface in an otherwise unchanged host."}], "result": {"in the perfect crystal": {"carried_in_r²SCAN_by": "Sc in place of Cu, with one Cu vacancy", "activation_energy_eV": {"r²SCAN": 1.62, "PBEsol": 1.74, "RPBE": 1.42}}, "along [-101]": {"carried_in_r²SCAN_by": "Sc in place of Cu, with one Cu vacancy", "activation_energy_eV": {"r²SCAN": 1.26, "PBEsol": 1.41, "RPBE": 1.19}}, "along [1-21]": {"carried_in_r²SCAN_by": "Sc in place of Cu, with one Cu vacancy", "activation_energy_eV": {"r²SCAN": 1.26, "PBEsol": 1.41, "RPBE": 1.19}}, "segregation_energy_eV_negative_if_bound": {"r²SCAN": 0.01, "PBEsol": 0.0, "RPBE": -0.07}, "easiest_top_over_the_lowest_state_in_the_perfect_crystal_eV": {"r²SCAN": 1.26, "PBEsol": 1.42, "RPBE": 1.12}, "easiest_direction_less_the_perfect_crystal_eV": {"r²SCAN": -0.36, "PBEsol": -0.32, "RPBE": -0.23}, "agreement": "The methods agree on the sign. In r²SCAN, PBEsol and RPBE the activation energy is lower along the interface. They span 0.13 eV, or 36% of the largest.", "with_the_segregation_energy_counted": {"about": "That difference plus the segregation energy is the change in the activation energy of the flux of Sc, while it's dilute and in equilibrium with the perfect crystal. A strongly bound one soon fills its sites, and then gains less.", "easiest_direction_less_the_perfect_crystal_eV": {"r²SCAN": -0.36, "PBEsol": -0.32, "RPBE": -0.3}, "agreement": "The methods agree on the sign. In r²SCAN, PBEsol and RPBE that flux has a lower activation energy along the interface. They span 0.06 eV, or 17% of the largest."}, "log10_rates": {"about": "The common logarithm of (kT/h) exp(−E/kT), per second, with that activation energy as E. The prefactor is assumed, and entropies and correlation are left out, so it may be off by a few powers of ten.", "at_100_C": {"easiest direction": {"r²SCAN": -4.1, "PBEsol": -6.2, "RPBE": -3.2, "spread": 3.0}, "perfect crystal": {"r²SCAN": -9.0, "PBEsol": -10.6, "RPBE": -6.3, "spread": 4.3}}, "at_400_C": {"easiest direction": {"r²SCAN": 3.7, "PBEsol": 2.6, "RPBE": 4.2, "spread": 1.6}, "perfect crystal": {"r²SCAN": 1.0, "PBEsol": 0.1, "RPBE": 2.5, "spread": 2.4}}}}, "structures": {"of": "Sc in place of Cu, with one Cu vacancy, at the interface, relaxed in r²SCAN", "cell_A": [[7.5849, 4.3791, 0.0], [-7.5849, 4.3791, 0.0], [0.0, 0.0, 24.2582]], "interface_at_z_A": 12.13, "symbols": "N N N Ti Ti Ti N N N Ti Ti Ti N N N Ti Ti Ti Cu Cu Cu Cu Cu Cu Cu Cu Cu Cu Cu Cu Ti Ti Ti N N N Ti Ti Ti N N N Ti Ti Ti Ti Ti Ti N N N Ti Ti Ti N N N Ti Ti Ti Ti Ti Ti N N N Ti Ti Ti N N N Ti Ti Ti Cu Cu Cu Cu Cu Cu Cu Cu Cu Cu Cu Cu Cu Cu Cu Cu Cu Cu Cu Cu Cu Cu Cu Cu Cu Cu Cu Cu Cu Cu Cu Cu Cu Cu Cu Cu Cu Cu Cu Cu Cu Cu Cu Cu Cu Cu Cu Cu Cu Cu Cu Cu Cu Cu Cu Cu Cu Cu Cu Cu Cu Cu Cu Cu Cu Cu Cu Cu Cu Cu Sc", "lowest_form_A": [[-1.7, 2.94, 19.38], [0.83, 1.48, 19.42], [3.36, 0.02, 19.42], [2.54, 1.51, 20.56], [-2.52, 4.37, 20.56], [-0.04, 2.94, 20.56], [-4.22, 7.32, 19.38], [-1.7, 5.86, 19.42], [0.83, 4.4, 19.42], [0.01, 5.89, 20.56], [-5.05, 8.75, 20.56], [-2.57, 7.32, 20.56], [0.83, 7.32, 19.38], [3.36, 5.86, 19.42], [5.89, 4.4, 19.42], [5.06, 5.89, 20.56], [0.01, 8.75, 20.56], [2.49, 7.32, 20.56], [0.97, 2.94, 22.84], [2.03, 0.63, 22.84], [4.56, 0.86, 22.84], [-1.7, 2.94, 22.77], [-1.56, 7.32, 22.84], [-0.5, 5.01, 22.84], [2.03, 5.24, 22.84], [-4.22, 7.32, 22.77], [3.5, 7.32, 22.84], [4.56, 5.01, 22.84], [7.08, 5.24, 22.84], [0.83, 7.32, 22.77], [2.56, 1.48, 13.29], [-2.5, 4.39, 13.3], [0.02, 2.94, 13.1], [-0.81, 1.49, 14.4], [1.7, 0.02, 14.43], [1.69, 2.94, 14.4], [3.38, 0.01, 15.65], [-1.67, 2.93, 15.63], [0.85, 1.48, 15.62], [0.0, 0.02, 16.91], [0.0, 2.94, 16.91], [2.53, 1.48, 16.92], [1.68, 2.94, 18.18], [-0.84, 1.48, 18.18], [1.68, 0.02, 18.18], [0.05, 5.86, 13.3], [-5.02, 8.77, 13.28], [-2.55, 7.29, 13.26], [-3.36, 5.85, 14.45], [-0.81, 4.38, 14.41], [-0.84, 7.32, 14.42], [0.85, 4.38, 15.63], [-4.2, 7.31, 15.65], [-1.67, 5.86, 15.65], [-2.52, 4.39, 16.92], [-2.52, 7.32, 16.91], [0.0, 5.85, 16.92], [-0.85, 7.32, 18.19], [-3.37, 5.85, 18.19], [-0.84, 4.4, 18.18], [5.1, 5.85, 13.27], [0.02, 8.77, 13.26], [2.52, 7.31, 13.27], [1.71, 5.85, 14.44], [4.24, 4.39, 14.43], [4.22, 7.31, 14.43], [5.91, 4.39, 15.64], [0.85, 7.32, 15.66], [3.39, 5.85, 15.65], [2.53, 4.39, 16.92], [2.53, 7.31, 16.92], [5.07, 5.86, 16.91], [4.21, 7.32, 18.19], [1.68, 5.85, 18.19], [4.21, 4.4, 18.19], [2.07, 2.19, 0.66], [3.31, 0.02, 0.66], [0.75, 0.02, 0.65], [-0.48, 2.25, 0.66], [3.27, 1.48, 2.72], [1.99, 3.67, 2.72], [-0.53, 3.68, 2.73], [0.73, 1.49, 2.71], [-0.58, 0.77, 4.77], [-1.84, 2.96, 4.81], [0.68, 2.95, 4.8], [1.96, 0.76, 4.77], [0.63, 0.02, 6.79], [-0.63, 2.23, 6.89], [1.9, 2.23, 6.84], [3.17, 0.04, 6.84], [0.63, 1.4, 8.85], [3.09, 1.5, 8.92], [1.97, 3.71, 8.88], [1.57, 0.76, 11.03], [-0.88, 0.98, 11.02], [-2.31, 2.98, 11.18], [-0.46, 6.57, 0.66], [0.78, 4.4, 0.66], [-1.77, 4.39, 0.66], [-3.0, 6.62, 0.66], [0.73, 5.86, 2.72], [-0.54, 8.06, 2.71], [-3.06, 8.06, 2.71], [-1.79, 5.86, 2.72], [-3.1, 5.14, 4.8], [-4.37, 7.33, 4.77], [-1.84, 7.33, 4.78], [-0.58, 5.14, 4.8], [-1.87, 4.41, 6.92], [-3.15, 6.6, 6.84], [-0.64, 6.6, 6.85], [0.64, 4.42, 6.89], [-3.22, 8.06, 8.87], [-1.97, 5.9, 8.94], [0.56, 5.94, 8.92], [-0.67, 8.11, 8.89], [-2.02, 7.55, 10.89], [-1.1, 5.32, 11.2], [-3.51, 5.22, 11.06], [-4.72, 7.34, 11.06], [4.59, 6.57, 0.66], [5.84, 4.41, 0.66], [3.28, 4.39, 0.65], [2.05, 6.62, 0.65], [5.79, 5.87, 2.72], [4.53, 8.05, 2.73], [1.99, 8.06, 2.71], [3.26, 5.87, 2.7], [1.94, 5.14, 4.77], [0.68, 7.32, 4.76], [3.21, 7.33, 4.77], [4.48, 5.15, 4.76], [3.18, 4.43, 6.8], [1.89, 6.61, 6.81], [4.42, 6.62, 6.85], [5.69, 4.42, 6.83], [1.84, 8.07, 8.86], [3.07, 5.88, 8.87], [5.55, 5.85, 8.92], [4.37, 8.09, 8.93], [2.92, 7.33, 10.86], [4.05, 5.12, 11.03], [1.47, 5.1, 11.05], [0.43, 7.35, 11.05], [-0.49, 3.57, 9.48]], "top_of_the_easiest_route_A": [[-1.7, 2.94, 19.38], [0.83, 1.48, 19.42], [3.36, 0.02, 19.42], [2.54, 1.51, 20.56], [-2.52, 4.37, 20.56], [-0.04, 2.94, 20.56], [-4.22, 7.32, 19.38], [-1.7, 5.86, 19.42], [0.83, 4.4, 19.42], [0.01, 5.89, 20.56], [-5.05, 8.75, 20.56], [-2.57, 7.32, 20.56], [0.83, 7.32, 19.38], [3.36, 5.86, 19.42], [5.89, 4.4, 19.42], [5.06, 5.89, 20.56], [0.01, 8.75, 20.56], [2.49, 7.32, 20.56], [0.97, 2.94, 22.84], [2.03, 0.63, 22.84], [4.56, 0.86, 22.84], [-1.7, 2.94, 22.77], [-1.56, 7.32, 22.84], [-0.5, 5.01, 22.84], [2.03, 5.24, 22.84], [-4.22, 7.32, 22.77], [3.5, 7.32, 22.84], [4.56, 5.01, 22.84], [7.08, 5.24, 22.84], [0.83, 7.32, 22.77], [2.57, 1.49, 13.27], [-2.48, 4.39, 13.25], [-0.0, 2.88, 13.38], [-0.84, 1.44, 14.46], [1.71, 0.01, 14.42], [1.71, 2.92, 14.45], [3.39, 0.01, 15.64], [-1.68, 2.94, 15.66], [0.86, 1.46, 15.67], [0.0, 0.01, 16.92], [0.0, 2.93, 16.92], [2.54, 1.48, 16.92], [1.68, 2.94, 18.19], [-0.84, 1.47, 18.19], [1.68, 0.02, 18.19], [0.05, 5.82, 13.23], [-5.04, 8.75, 13.27], [-2.52, 7.33, 13.18], [-3.34, 5.86, 14.41], [-0.82, 4.4, 14.44], [-0.83, 7.3, 14.4], [0.86, 4.4, 15.66], [-4.19, 7.31, 15.64], [-1.67, 5.86, 15.62], [-2.52, 4.4, 16.91], [-2.52, 7.31, 16.91], [0.0, 5.86, 16.92], [-0.85, 7.32, 18.18], [-3.37, 5.85, 18.18], [-0.84, 4.4, 18.19], [5.1, 5.87, 13.28], [0.03, 8.76, 13.28], [2.52, 7.29, 13.27], [1.7, 5.84, 14.44], [4.24, 4.39, 14.42], [4.22, 7.32, 14.41], [5.91, 4.39, 15.64], [0.86, 7.31, 15.64], [3.38, 5.86, 15.64], [2.54, 4.39, 16.92], [2.53, 7.32, 16.91], [5.06, 5.85, 16.92], [4.2, 7.32, 18.19], [1.68, 5.85, 18.19], [4.21, 4.4, 18.18], [2.06, 2.2, 0.65], [3.3, 0.04, 0.65], [0.75, 0.03, 0.65], [-0.48, 2.26, 0.64], [3.25, 1.52, 2.7], [1.99, 3.7, 2.71], [-0.54, 3.71, 2.7], [0.72, 1.51, 2.7], [-0.58, 0.78, 4.77], [-1.85, 2.98, 4.74], [0.68, 2.99, 4.75], [1.93, 0.79, 4.77], [0.62, 0.06, 6.84], [-0.64, 2.25, 6.77], [1.88, 2.27, 6.82], [3.14, 0.08, 6.84], [-0.76, 3.74, 8.68], [0.54, 1.56, 8.85], [3.06, 1.56, 8.9], [1.92, 3.79, 8.83], [1.67, 0.95, 10.98], [-0.81, 0.87, 11.05], [-2.08, 3.0, 11.05], [-0.46, 6.58, 0.66], [0.78, 4.42, 0.65], [-1.78, 4.41, 0.64], [-3.01, 6.64, 0.65], [0.74, 5.89, 2.72], [-0.54, 8.07, 2.72], [-3.06, 8.08, 2.72], [-1.8, 5.89, 2.7], [-3.14, 5.18, 4.74], [-4.38, 7.37, 4.77], [-1.84, 7.35, 4.8], [-0.58, 5.18, 4.76], [-1.94, 4.48, 6.73], [-3.18, 6.65, 6.83], [-0.62, 6.64, 6.89], [0.65, 4.47, 6.81], [-3.17, 8.08, 8.95], [-1.99, 5.88, 8.85], [0.55, 5.9, 9.03], [-0.69, 8.08, 9.04], [-1.27, 6.37, 11.06], [-3.36, 5.32, 11.01], [-4.51, 7.43, 11.03], [4.59, 6.58, 0.65], [5.84, 4.41, 0.66], [3.28, 4.41, 0.65], [2.05, 6.63, 0.65], [5.8, 5.88, 2.71], [4.51, 8.07, 2.7], [1.99, 8.08, 2.72], [3.26, 5.88, 2.71], [1.96, 5.18, 4.78], [0.68, 7.35, 4.79], [3.21, 7.36, 4.77], [4.49, 5.17, 4.77], [3.2, 4.47, 6.82], [1.9, 6.64, 6.87], [4.44, 6.65, 6.83], [5.71, 4.44, 6.88], [1.82, 8.12, 8.9], [3.15, 5.95, 8.91], [5.64, 5.93, 8.93], [4.38, 8.14, 8.86], [3.17, 7.6, 10.9], [4.33, 5.1, 11.0], [1.98, 5.5, 11.05], [0.72, 7.53, 11.11], [0.41, 3.49, 10.87]]}, "notes_on_the_results": {"doubts": ["For Sc in place of Cu, with one Cu vacancy, at the interface: in this narrow cell it can travel through its periodic image, by a closed row of displaced atoms or by leaving a part of itself behind, which is no lone defect's route. Such forms, and the hops whose proposed paths do so, were set aside. "]}, "run_times": ["search for forms and paths on the learned potential PET-MAD, 35 runs (107 to 148 atoms): 2 to 2,975 s each on 8 vCPUs (AMD EPYC, AMD EPYC 9755, Intel Xeon).", "search for forms and paths on the learned potential PET-MAD, 5 runs (146 to 148 atoms): 2 to 1,749 s each on 16 vCPUs (AMD EPYC, Intel Xeon).", "force constants on the learned potential PET-MAD, from which DFT's optimiser starts, 31 runs (146 to 148 atoms): 46 to 294 s each on 8 vCPUs (AMD EPYC, AMD EPYC 9755, Intel Xeon).", "r²SCAN relaxations of forms, paths and saddles in the DFT code, 41 runs (146 to 148 atoms): 10 to 151 s each on one H100.", "r²SCAN single point, with a search for lower electronic states, in the DFT code, 15 runs (107 to 147 atoms): 37 to 72 s each on one H100.", "PBEsol stresses of the perfect crystal, for its lattice, in the DFT code (1 atoms): 4 s on 16 vCPUs (AMD EPYC).", "PBEsol single point, with a search for lower electronic states, in the DFT code, 9 runs (107 to 147 atoms): 24 to 59 s each on one H100.", "RPBE stresses of the perfect crystal, for its lattice, in the DFT code (1 atoms): 5 s on 16 vCPUs (AMD EPYC).", "RPBE single point, with a search for lower electronic states, in the DFT code, 9 runs (107 to 147 atoms): 25 to 50 s each on one H100.", "r²SCAN single point, with a search for lower electronic states, in the DFT code (147 atoms): 46 s on one H200.", "PBEsol single point, with a search for lower electronic states, in the DFT code (147 atoms): 26 s on one H200.", "RPBE single point, with a search for lower electronic states, in the DFT code (147 atoms): 28 s on one H200.", "r²SCAN relaxations of forms, paths and saddles in the DFT code, 5 runs (107 to 108 atoms): 211 to 590 s each on 8 vCPUs (AMD EPYC 9755)."]}